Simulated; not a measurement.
{"formula": "CsCuInP6O18", "space_group": "P-1", "property": "refractive index and optical absorption", "method": {"name": "r²SCAN by independent particles, moved to HSE06's gap, without excitons, local fields, phonons or spin–orbit coupling", "program": "dft", "known_error": "We have no test on magnets, and in our tests on 54 other crystals with direct gaps over 1.2 eV, it missed the refractive index measured below the gap by 3% on average."}, "notes": ["Spin–orbit coupling, which is left out, may change the gap and this spectrum.", "The onsets share the error of HSE06's gap. In our tests on nine magnetic oxides of copper, HSE06's gap was always wider than the measured one, by 1.4 eV on average.", "Coordinates of k are in the reciprocal axes of the conventional cell.", "The remaining notes are on the crystal's structure and ground state.", "r²SCAN can choose the wrong magnetic order, or give one to a crystal that really has none."], "caution": "Some of these results are doubtful; see the notes after them.", "structure": {"cell": {"a": 5.146, "b": 8.9, "c": 9.391, "alpha": 86.45, "beta": 74.24, "gamma": 73.67}, "sites": [["Cs", "1a", 0, 0, 0], ["Cu", "1e", 0.5, 0.5, 0], ["In", "1f", 0.5, 0, 0.5], ["P", "2i", 0.06, 0.5412, 0.8013], ["P", "2i", 0.1005, 0.7575, 0.5455], ["P", "2i", 0.4998, 0.7571, 0.2503], ["O", "2i", 0.1703, 0.6067, 0.6399], ["O", "2i", 0.1769, 0.8891, 0.6021], ["O", "2i", 0.1841, 0.5974, 0.9069], ["O", "2i", 0.1934, 0.2086, 0.4673], ["O", "2i", 0.1945, 0.3588, 0.7645], ["O", "2i", 0.2507, 0.4256, 0.1653], ["O", "2i", 0.3156, 0.6901, 0.3924], ["O", "2i", 0.401, 0.7462, 0.1191], ["O", "2i", 0.4802, 0.0854, 0.7113]], "relaxed_in": "r²SCAN", "starting_structure": "a calculated one from the Materials Project"}, "values": {"refractive_index_at_long_wavelengths": 1.52, "electronic_permittivity": 2.31, "refractive_index_at_589_nm": 1.53, "refractive_index_at_589_nm_by_polarisation": {"nearly perpendicular to the ac plane": 1.51, "at 36° from c": 1.52, "at 22° from a": 1.55}, "birefringence_at_long_wavelengths": 0.033, "birefringence_at_589_nm": 0.035, "abbe_number": 89, "onset_of_direct_absorption_at_1_per_μm_eV": 5.46, "onset_above_band_gap_eV": 0.96, "onset_of_direct_absorption_at_10_per_μm_eV": 9.82, "direct_absorption_at_589_nm_per_μm": 0, "efficiency_of_an_ideal_solar_cell_0.5_μm_thick_by_direct_absorption_percent": 0.0}, "ground_state": {"method": "r²SCAN", "program": "dft", "energy_above_hull_meV_per_atom": 0, "magnetic_order": "ferromagnetic", "kind_of_order_is_decided_in_this_method": false}, "notes_on_the_results": {"notes": ["Every transition is moved up by 3.08 eV, which makes the least direct gap 4.53 eV, as in HSE06. The band gap in HSE06 is 4.50 eV, and without phonons nothing is absorbed between the two.", "The transition across r²SCAN's least direct gap, at the zone-boundary point k = (0.5, 0, 0), is forbidden or nearly so: its Kane energy 2|p|²/m is under 0.01 eV. No transition at that point up to 3.0 eV higher has a mean Kane energy of 1 eV.", "Direct absorption that is under 1 per μm, but can still matter in a thick piece, begins at the least direct gap of 4.53 eV.", "Some polarisation reaches 1 per μm at 5.43 eV, but from 5.74 to 5.93 eV none does, and only at 7.27 eV do they all. The first polarisation lies at 13° from a and the last at 23° from b, 85° apart. In between, the strongest absorption falls back to 0.00 per μm, at 5.82 eV.", "Up to 12 eV, the mean ε₂, smoothed by 0.1 eV, has peaks of 0.13 at 5.6 eV and 0.28 at 7.1 eV.", "The shift exceeds the gap that it corrects, so the strength of the absorption near the edge is uncertain. Where that absorption is strong, the index is uncertain too, even at long wavelengths. In a magnet one shift for all transitions is crude, and those within an ion's own shell, which colour many such crystals, are missing.", "A weaker band lies below the main absorption, and the onset at 1 per μm may be either's.", "The remaining notes are on the crystal's structure and ground state.", "The crystal's relaxation began in space group P1 with 27 atoms in the primitive cell, and ended within 0.03 Å of the higher symmetry of space group P-1.", "The magnetic order is undecided, since the lowest states are too close to rank with confidence.", "The gap depends on the order: in r²SCAN and on the same k-points, another state, with opposed spins and no net moment, has a gap that is 0.11 eV wider.", "Without a U, the gap in r²SCAN of a compound with moments on an open d shell can be several times too narrow."]}, "run_times": {"this_property": ["HSE06 single point with band energies (27 atoms, 20 k-points, bands at 7 k-points, spin-polarised): 3.0 min on 16 vCPUs (Intel Xeon).", "r²SCAN single point with independent-particle optics (27 atoms, 120 k-points, 174 bands, k·p interpolation between the k-points, spin-polarised): 4.1 min on 16 vCPUs (Intel Xeon).", "r²SCAN single point with independent-particle optics (27 atoms, 120 k-points, 1 k-point for the optics, 35 empty bands, spin-polarised): 4.2 min on 16 vCPUs (Intel Xeon).", "Together these used 3.0 vCPU-hours."]}}